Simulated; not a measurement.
{"formula": "Ca4Ni3CoSi8O24", "space_group": "P2", "property": "Bader charges", "method": {"name": "r²SCAN+U (U = 2.4 eV on Ni and 2.3 eV on Co), with Bader's analysis of the density", "program": "our DFT code", "known_error": "In our tests on over 100 crystals, our DFT code's and VASP's mean charges of an element differed by 0.01 e in the median, and by about 0.3 e at most, in perchlorates, where our DFT code's match a calculation with all the electrons."}, "notes": ["Sites are numbered by element in the order of the structure's list, and are given only where an element's atoms differ by 0.05 e or more.", "A Bader charge is not an oxidation state: in a salt it's usually smaller, and in an alloy it also counts how the atoms share the space.", "Our own script averages the atoms' charges, and gives any maximum of the density on a bond between two like atoms of a non-metal or metalloid to those atoms.", "The remaining notes are on the crystal's structure and ground state.", "In our tests on oxides, the gap in r²SCAN with a U missed measured ones by 0.5 eV on average, and was about as often too wide as too narrow.", "r²SCAN+U can choose the wrong magnetic order, or give one to a crystal that really has none."], "structure": {"cell": {"a": 5.24, "b": 8.91, "c": 9.759, "beta": 105.36}, "sites": [["Ca", "1a", 0, 0, 0], ["Ca", "1b", 0, 0.9042, 0.5], ["Ca", "1c", 0.5, 0.4053, 0], ["Ca", "1d", 0.5, 0.5013, 0.5], ["Ni", "1a", 0, 0.6118, 0], ["Ni", "1b", 0, 0.2947, 0.5], ["Ni", "1c", 0.5, 0.7935, 0], ["Co", "1d", 0.5, 0.1123, 0.5], ["Si", "2e", 0.1915, 0.2967, 0.212], ["Si", "2e", 0.1911, 0.6091, 0.7131], ["Si", "2e", 0.3072, 0.1101, 0.7879], ["Si", "2e", 0.3088, 0.7946, 0.2864], ["O", "2e", 0.1071, 0.2217, 0.8525], ["O", "2e", 0.1089, 0.6827, 0.3509], ["O", "2e", 0.21, 0.454, 0.1385], ["O", "2e", 0.2107, 0.4518, 0.6396], ["O", "2e", 0.2186, 0.1161, 0.6174], ["O", "2e", 0.2232, 0.789, 0.1157], ["O", "2e", 0.2756, 0.292, 0.3827], ["O", "2e", 0.2768, 0.6157, 0.8838], ["O", "2e", 0.2902, 0.9519, 0.3597], ["O", "2e", 0.2905, 0.9523, 0.8613], ["O", "2e", 0.3935, 0.1848, 0.1491], ["O", "2e", 0.3912, 0.7213, 0.6491]], "relaxed_in": "r²SCAN+U (U = 2.4 eV on Ni and 2.3 eV on Co)", "starting_structure": "a calculated one from the Materials Project"}, "values": {"mean_charges_e": {"Ca": 1.64, "Ni": 1.4, "Co": 1.46, "Si": 3.32, "O": -1.61}, "charges_of_unlike_sites_e": {"O1": -1.7, "O2": -1.7, "O3": -1.59, "O4": -1.59, "O5": -1.56, "O6": -1.55, "O7": -1.56, "O8": -1.55, "O9": -1.6, "O10": -1.59, "O11": -1.7, "O12": -1.7}, "mean_basin_volumes_Å3": {"Ca": 11.6, "Ni": 8.7, "Co": 8.9, "Si": 2.8, "O": 14.0}}, "ground_state": {"method": "r²SCAN+U", "program": "our DFT code", "energy_above_hull_meV_per_atom": 0, "magnetic_order": "ferrimagnetic"}, "run_times": {"this_property": ["Our DFT code, r²SCAN+U single point with Bader charges (40 atoms, 112 k-points, spin-polarised): 2.9 min on 16 vCPUs (AMD EPYC)."]}}